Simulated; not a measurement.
{"formula": "TlAgSe2", "space_group": "P6_3/mcm", "property": "relaxed structure and ground state", "method": {"name": "rVV10", "program": "VASP 6.6.1", "in_general": "The crystal is relaxed with density functional theory in VASP, a plane-wave PAW code, using rVV10, a nonlocal van der Waals functional, with spin. DFT starts from a learned potential's guess (PET-MAD or PET-OMat) where that lies near the starting structure, and from the starting structure too where the guess goes far. A few collinear magnetic orders are tried wherever a moment survives, and the relaxation keeps the starting symmetry unless such an order lowers it. All this is at 0 K, for perfectly ordered crystals, without zero-point energy, spin–orbit coupling or a Hubbard U. VASP gives the energies, forces and stresses, and our own optimiser moves the atoms and the cell, with the stress corrected for the finite cutoff."}, "caution": "Some of these results are doubtful; see the notes after them.", "structure": {"cell": {"a": 10.378, "c": 7.655}, "sites": [["Tl", "2a", 0, 0, 0.25], ["Tl", "4c", "1/3", "2/3", 0.25], ["Ag", "6g", 0.2866, 0, 0.25], ["Se", "12i", 0.1998, 0.3996, 0]], "relaxed_in": "rVV10", "starting_structure": "a measured one from the Crystallography Open Database", "before_relaxation": {"space_group": "P-31m", "cell": {"a": 9.7, "c": 8.25}, "sites": [["Tl", "2e", 0, 0, 0.242], ["Tl", "4h", "1/3", "2/3", 0.242], ["Ag", "6k", 0.35, 0, 0.242], ["Se", "6i", 0.142, 0.858, 0], ["Se", "6j", 0.142, 0.858, 0.5]]}}, "values": {"volume_Å3_per_atom": 29.75, "density_g_per_cm3": 6.56, "formation_energy_eV_per_atom": 0.104, "band_gap_eV": 0.0, "magnetic_order": "none"}, "measured": ["The calculation began from the structure of COD 1509541 (Kristallografiya 10 199 1965)."], "notes_on_the_results": {"notes": ["Relaxed TlAgSe₂: space group P6_3/mcm, 24 atoms in the primitive cell, 29.75 Å³ per atom, 6.56 g/cm³", "The crystal began in space group P-31m with 24 atoms in the primitive cell, and ended within 0.03 Å of this higher symmetry.", "Neighbours: Tl1 has 3 Ag at 2.97 Å [trigonal plane]. Tl2 has 6 Se at 3.07 Å and 3 Ag at 3.73 Å [TlSe₆ trigonal prism]. Ag has 4 Se at 2.63 Å and 3 Tl (1 at 2.97 and 2 at 3.73 Å) [AgSe₄, all to one side, with angles of 86, 93 and 174°]. Se has 2 Ag at 2.63 Å (135° apart) and 2 Tl at 3.07 Å. The shortest Tl–Tl distance is 3.83 Å.", "DFT ends in this structure both from the starting structure and from a learned potential's guess.", "Formation energy: 0.104 eV per atom, from hcp Tl (space group P6_3/mmc), fcc Ag (space group Fm-3m) and trigonal Se (space group P3_121).", "Magnetism: no moments. No lower state came from starting with parallel spins.", "Band gap (rVV10): none, so it is a metal. The density of states at the Fermi level, averaged over about 0.1 eV, is 0.71 per eV per atom."], "on_the_method": {"caveats": ["This structure dates from 1965 and is probably wrong: it has flat rings of six Se, and most of its Tl has no bond to Se."]}}, "run_times": {"this_calculation": ["The learned potential PET-MAD, first guess at the structure, which DFT may not use (24 atoms): 13 s on 4 vCPUs (AMD EPYC).", "VASP, rVV10 single point, 4 runs (24 atoms, light settings): from 1.7 min (12 k-points, spin-polarised) to 5.5 min (45 k-points, spin-polarised) on 32 vCPUs, summing to 12 min.", "The learned potential PET-OMat, finite-difference Hessian to precondition DFT's relaxation, 6 runs (24 atoms): 9 to 11 s each on 4 vCPUs (AMD EPYC), summing to 59 s.", "VASP, rVV10 relaxation, 6 runs (24 atoms): from 5.4 min (12 k-points, 4 steps) to 33 min (12 k-points, 22 steps) on 32 vCPUs (AMD EPYC), summing to 2.1 h.", "VASP, rVV10 single point with band energies (24 atoms, 80 k-points, bands at 44 k-points): 14 min on 32 vCPUs (AMD EPYC).", "Together these used 81 vCPU-hours."]}}